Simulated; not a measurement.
{"formula": "La3Rh2Ge7", "space_group": "Cmmm", "property": "plasma frequency and Fermi velocity", "method": {"name": "r²SCAN", "program": "The DFT code and BoltzTraP2 26.3.1", "known_error": "In our tests on 28 metals, its plasma frequencies missed the measured ones by 13% in the median and were mostly too high, most of all in the magnets Fe and FeSn, at 1.7 and 2.6 times the measured."}, "notes": ["BoltzTraP2 interpolated the bands from 15093 irreducible k-points. The sums over the Fermi surface are at 300 K, without spin–orbit coupling. The plasma frequency is Drude's, unscreened. All electrons are taken to have one mean free path λ, which isn't calculated. Correlations that make electrons heavier are left out."], "structure": {"cell": {"a": 4.356, "b": 26.338, "c": 4.41}, "sites": [["La", "2a", 0, 0, 0], ["La", "4j", 0, 0.3169, 0.5], ["Rh", "4i", 0, 0.1286, 0], ["Ge", "2c", 0.5, 0, 0.5], ["Ge", "4i", 0, 0.2218, 0], ["Ge", "4i", 0, 0.4139, 0], ["Ge", "4j", 0, 0.0864, 0.5]], "relaxed_in": "r²SCAN", "starting_structure": "a calculated one from the Alexandria database"}, "values": {"plasma_frequency_eV": 3.72, "rms_fermi_velocity_1e5_m_per_s": 4.75, "resistivity_times_mean_free_path_1e-16_ohm_m2": 18.1, "lowest_plasma_frequency_eV": 2.42, "highest_plasma_frequency_eV": 4.44, "resistivity_times_mean_free_path_along_best_axis_1e-16_ohm_m2": 13.0, "resistivity_times_mean_free_path_along_worst_axis_1e-16_ohm_m2": 38.0}, "ground_state": {"method": "r²SCAN", "program": "dft", "energy_above_hull_meV_per_atom": 66, "magnetic_order": "none"}, "notes_on_the_results": {"notes": ["The plasma frequency is 4.44 eV along a, 3.99 along c and 2.42 along b, with a root mean square of 3.72. On their own k-mesh, these sums have 0.49 states per eV and atom at the Fermi level.", "The resistivity times λ is 13.0 × 10⁻¹⁶ Ω m² along a, 16.1 along c and 38.0 along b, with a harmonic mean of 18.1."]}, "run_times": {"this_property": ["r²SCAN single point with band energies, 27 runs (12 atoms, 243 k-points): from 14 s (bands at 85 k-points) to 75 s (bands at 1,509 k-points) on 16 vCPUs (AMD EPYC), summing to 23 min.", "BoltzTraP2, band interpolation and Boltzmann transport, 5 runs (12 atoms, 6 bands): from 3 s (85 irreducible k-points) to 38 s (2,645 irreducible k-points) on 4 vCPUs (AMD EPYC), summing to 55 s.", "BoltzTraP2, band interpolation and Boltzmann transport, 2 runs (12 atoms, 6 bands): 4.4 min (7,161 irreducible k-points) and 33 min (15,093 irreducible k-points) on 32 vCPUs.", "Together these used 26 vCPU-hours."]}}